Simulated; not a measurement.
{"material": "amorphous SiO₂/largely crystalline HfO₂ with an oxide layer of 75% Mg and 25% Y", "family": "dipole layers between amorphous silica and largely crystalline hafnia", "design": {"dopant": "Mg", "codopant": "Y", "share": 25}, "added_cations_1e14_per_cm2": {"Mg": 5.44, "Y": 1.81}, "method": "Learned potentials made this structure. NEP89 quenched the two films, and PET-MAD relaxed them, and then, with every mass set to 25 u, melted the middle of the stack at 5000 K, held it at 3200 K for 4.5 ps, cooled it to 1400 K in 9 ps and then to 100 K, and relaxed it. r²SCAN at 500 eV (PAW, Γ point, dipole correction) then relaxed it for up to 12 steps, towards 0.12 eV/Å. Atoms tagged 0 stayed where the potentials put them, and those tagged 2 moved as one body. The undoped stacks' and crystalline oxides' values were calculated beforehand in the DFT code, with the same PAW files. A threshold shift is the vacuum step of a blank, which is the same stack with a layer of HfO₂, less this stack's.", "check_against_measurements": "This method missed its check: for six elements, differences between mean shifts were 0.32 V off, where 0.25 was allowed and predicting no change gives 0.44. That supports a large change's direction, and not its size. The other quantities are unchecked. Measured with Y alone, in other stacks: −0.14 V for 0.1 nm of its oxide, and −0.22 V for 0.7 nm (Zheng et al., IEEE Transactions on Electron Devices, 2022).", "limits": "There is no silicon channel, gate metal or fixed charge, and the layer was put at the interface by hand. The potentials have no explicit long-range electrostatics. PET-MAD's energies favour large dipoles more than r²SCAN's do, so it probably exaggerates differences between layers. The slab's free faces can set its gap. The melt's height is fixed by an assumed volume for each oxide, which the added thickness mostly repeats.", "note": "This is one small glass. Its step scatters from glass to glass by 0.6 to 1.2 V, depending on the layer, so only the mean of many is a prediction. A state's shares are as the DFT code divides it among the atoms, and another division would give other shares.", "zero_of_the_shifts": "The blank only adds HfO₂ to HfO₂, which should shift nothing, yet its vacuum step lies 0.26 ± 0.05 V from that of the stack with no layer, for an unknown cause. So the zero of these shifts is unsure by about that much, and those from the blank were mostly more negative than the measured ones.", "threshold_shift_of_all_cells_V": {"mean": -0.3, "standard_error": 0.068, "cells": 128, "mean_from_the_stack_with_no_layer": -0.035}, "r2SCAN": {"vacuum_step_hafnia_less_silica_eV": -1.019, "slab_gap_eV": 3.876, "highest_filled_state_shares": {"O": 0.95, "Si": 0.0, "Hf": 0.05, "Mg": 0.0, "Y": 0.0}, "lowest_empty_state_shares": {"O": 0.42, "Si": 0.0, "Hf": 0.57, "Mg": 0.0, "Y": 0.0}, "threshold_shift_V": -0.656, "largest_force_left_eV_per_angstrom": 0.112, "dopants": {"Mg": {"effective_coordination_number": 4.33, "oxygen_bond_angstrom": 2.039, "share_of_its_oxygens_on_Si": 0.24, "share_of_its_oxygens_on_Hf": 0.9}, "Y": {"effective_coordination_number": 5.17, "oxygen_bond_angstrom": 2.284, "share_of_its_oxygens_on_Si": 0.5, "share_of_its_oxygens_on_Hf": 0.75}}, "Si_O_Si_bridges": 43, "oxygens_on_one_Si": 11, "O_O_bonds": 0}, "structure_from_the_learned_potentials": {"cell_angstrom": [10.5, 10.5, 28.0], "elements": "O O O Si O O O Si Si Si O O O O Si O O O O O O O O O O Si Si O O O Si Si O Si O O Si O O O Si Si Si O Si O O Si O O O O O O O O Si O Si O O Si Si O Si O Si Si O Si O O O Hf O O Hf O O Hf O O O Hf O O Hf Hf Hf O O Hf Hf O O O Hf Hf O O O O O O O Hf O Hf Hf Hf O O O O O O O Hf O O Hf O O Hf O Hf O O O Hf Hf O Hf O O O O O O O O Hf Hf O O Mg O Mg Mg O Mg O O O Mg Mg Y O Y O O", "tags": "10011101101011011000001010011010111000100000101001110010001011000011011122122111111212222111221121222212211112121222111122112111111121211222212111111111111111111", "positions_angstrom": [[7.948, 2.928, 11.975], [8.244, 7.063, 5.054], [1.873, 1.411, 6.873], [3.794, 3.905, 12.227], [5.225, 6.914, 10.479], [2.544, 6.217, 9.974], [1.326, 9.439, 7.142], [6.833, 6.42, 10.567], [9.834, 2.632, 9.506], [7.905, 9.722, 8.35], [6.762, 0.891, 11.457], [9.821, 8.393, 6.332], [1.231, 5.523, 15.174], [0.714, 4.772, 12.654], [4.308, 3.884, 6.263], [2.099, 10.443, 12.136], [6.076, 3.077, 9.783], [9.495, 9.501, 8.679], [7.973, 9.884, 5.139], [5.726, 4.216, 5.539], [7.394, 2.097, 5.406], [3.8, 10.243, 7.368], [9.063, 0.457, 12.795], [7.485, 3.846, 7.456], [7.366, 5.988, 9.092], [7.238, 3.66, 5.843], [0.405, 1.994, 6.623], [2.507, 2.772, 12.07], [6.726, 5.08, 11.454], [1.698, 5.361, 7.609], [3.57, 7.675, 16.181], [2.68, 9.256, 7.99], [3.86, 4.011, 10.493], [3.021, 9.614, 11.078], [9.064, 1.408, 10.245], [7.784, 0.582, 7.469], [1.443, 4.853, 6.079], [3.001, 4.612, 5.568], [5.337, 3.178, 12.336], [8.394, 4.509, 5.064], [8.338, 4.94, 8.314], [3.43, 1.327, 7.263], [1.965, 6.646, 8.548], [0.536, 7.417, 8.606], [6.158, 9.93, 11.108], [4.382, 4.26, 7.866], [9.115, 4.08, 9.425], [0.031, 8.687, 7.735], [7.431, 8.528, 7.311], [2.386, 9.609, 9.574], [4.556, 10.084, 10.894], [6.379, 9.155, 12.525], [0.649, 3.451, 5.986], [0.347, 5.81, 5.276], [6.939, 9.598, 9.676], [4.195, 2.248, 6.176], [9.213, 5.822, 5.591], [9.158, 5.789, 7.218], [6.568, 3.504, 11.293], [9.852, 1.128, 5.742], [3.135, 7.688, 14.64], [0.941, 3.3, 11.994], [8.248, 0.815, 5.915], [3.086, 7.684, 7.93], [8.273, 8.459, 5.896], [10.147, 2.132, 8.018], [3.723, 6.642, 11.01], [4.529, 3.303, 9.21], [3.798, 1.894, 8.735], [8.297, 1.35, 11.684], [3.051, 8.035, 11.646], [7.835, 7.395, 11.323], [9.245, 0.977, 20.67], [5.321, 9.814, 21.371], [7.384, 4.35, 17.462], [4.047, 2.671, 22.568], [5.52, 6.134, 21.058], [2.719, 8.755, 17.037], [9.603, 7.843, 20.222], [3.357, 5.253, 18.768], [0.182, 2.502, 19.01], [7.996, 2.062, 18.082], [1.711, 2.669, 15.331], [2.941, 7.696, 22.315], [9.807, 5.817, 18.525], [1.153, 4.347, 20.875], [5.414, 2.601, 21.028], [7.875, 0.934, 22.206], [0.483, 6.343, 20.858], [0.057, 7.899, 16.712], [3.629, 3.679, 13.907], [6.366, 2.523, 17.099], [2.701, 4.35, 22.178], [3.502, 9.651, 22.763], [9.047, 3.845, 20.421], [7.584, 6.937, 17.064], [0.082, 2.545, 21.135], [4.171, 0.584, 18.484], [6.12, 8.082, 21.86], [6.969, 5.922, 22.555], [3.907, 4.254, 20.532], [6.435, 4.32, 20.651], [6.947, 1.666, 15.223], [8.835, 9.455, 22.168], [1.246, 8.292, 21.405], [0.068, 3.993, 14.67], [10.337, 3.837, 16.761], [8.087, 8.127, 13.227], [9.069, 3.881, 18.408], [8.096, 7.556, 21.73], [8.685, 4.518, 14.806], [9.243, 2.604, 22.688], [5.094, 6.22, 18.862], [1.57, 2.68, 22.74], [1.671, 6.105, 22.619], [1.225, 0.688, 21.2], [5.57, 4.052, 15.741], [9.151, 7.734, 18.156], [2.682, 3.757, 17.588], [4.285, 0.953, 14.169], [10.332, 9.784, 20.606], [3.974, 7.724, 20.656], [7.776, 9.24, 18.241], [2.441, 1.436, 13.847], [6.258, 10.491, 22.946], [7.179, 5.435, 15.685], [10.224, 8.107, 13.179], [5.167, 9.495, 19.175], [10.418, 9.683, 18.613], [6.149, 7.919, 18.28], [1.195, 2.378, 17.313], [7.139, 6.763, 14.211], [8.007, 4.248, 22.053], [10.104, 0.838, 16.525], [6.538, 0.873, 20.641], [1.771, 6.306, 19.119], [5.096, 2.379, 18.781], [6.768, 2.686, 22.536], [9.399, 5.98, 22.066], [3.924, 0.875, 20.692], [4.126, 5.962, 22.577], [1.0, 9.72, 16.66], [2.8, 1.07, 22.339], [5.25, 0.668, 16.868], [3.543, 5.61, 12.288], [8.886, 0.417, 18.172], [7.234, 7.092, 19.924], [0.937, 6.097, 17.148], [8.701, 0.743, 14.912], [0.582, 2.992, 10.47], [5.414, 2.661, 14.245], [2.264, 0.698, 17.722], [7.883, 9.478, 14.787], [1.342, 10.393, 14.714], [0.317, 9.965, 12.992], [3.24, 4.435, 15.66], [5.805, 10.012, 15.007], [3.296, 6.155, 16.784], [1.577, 6.836, 13.402], [5.144, 8.14, 16.414], [0.312, 2.387, 13.201]]}, "structure_after_r2SCAN": {"cell_angstrom": [10.5, 10.5, 28.0], "elements": "O O O Si O O O Si Si Si O O O O Si O O O O O O O O O O Si Si O O O Si Si O Si O O Si O O O Si Si Si O Si O O Si O O O O O O O O Si O Si O O Si Si O Si O Si Si O Si O O O Hf O O Hf O O Hf O O O Hf O O Hf Hf Hf O O Hf Hf O O O Hf Hf O O O O O O O Hf O Hf Hf Hf O O O O O O O Hf O O Hf O O Hf O Hf O O O Hf Hf O Hf O O O O O O O O Hf Hf O O Mg O Mg Mg O Mg O O O Mg Mg Y O Y O O", "tags": "10011101101011011000001010011010111000100000101001110010001011000011011122122111111212222111221121222212211112121222111122112111111121211222212111111111111111111", "positions_angstrom": [[7.994, 2.931, 11.934], [8.244, 7.063, 5.054], [1.873, 1.411, 6.873], [3.862, 3.885, 12.137], [5.243, 6.911, 10.417], [2.536, 6.215, 9.978], [1.326, 9.439, 7.142], [6.845, 6.427, 10.498], [9.863, 2.651, 9.489], [7.905, 9.722, 8.35], [6.824, 0.878, 11.458], [9.821, 8.393, 6.332], [1.299, 5.399, 15.009], [0.822, 4.738, 12.49], [4.308, 3.884, 6.263], [2.12, 10.437, 12.026], [6.125, 3.036, 9.719], [9.495, 9.501, 8.679], [7.973, 9.884, 5.139], [5.726, 4.216, 5.539], [7.394, 2.097, 5.406], [3.8, 10.243, 7.368], [9.102, 0.427, 12.775], [7.485, 3.846, 7.456], [7.344, 5.999, 9.019], [7.238, 3.66, 5.843], [0.405, 1.994, 6.623], [2.607, 2.725, 11.894], [6.78, 5.076, 11.366], [1.698, 5.361, 7.609], [3.659, 7.585, 16.033], [2.68, 9.256, 7.99], [3.942, 4.071, 10.429], [3.074, 9.598, 11.027], [9.157, 1.418, 10.268], [7.784, 0.582, 7.469], [1.443, 4.853, 6.079], [3.001, 4.612, 5.568], [5.399, 3.167, 12.234], [8.394, 4.509, 5.064], [8.338, 4.94, 8.314], [3.43, 1.327, 7.263], [1.965, 6.646, 8.548], [0.536, 7.417, 8.606], [6.19, 9.935, 11.095], [4.382, 4.26, 7.866], [9.094, 4.08, 9.439], [0.031, 8.687, 7.735], [7.431, 8.528, 7.311], [2.392, 9.609, 9.556], [4.594, 10.108, 10.86], [6.399, 9.122, 12.486], [0.649, 3.451, 5.986], [0.347, 5.81, 5.276], [6.949, 9.61, 9.663], [4.195, 2.248, 6.176], [9.213, 5.822, 5.591], [9.158, 5.789, 7.218], [6.633, 3.501, 11.215], [9.852, 1.128, 5.742], [3.141, 7.668, 14.519], [1.055, 3.28, 11.823], [8.248, 0.815, 5.915], [3.086, 7.684, 7.93], [8.273, 8.459, 5.896], [10.147, 2.132, 8.018], [3.761, 6.621, 10.975], [4.573, 3.287, 9.177], [3.798, 1.894, 8.735], [8.356, 1.352, 11.685], [3.12, 8.032, 11.6], [7.863, 7.42, 11.2], [9.348, 0.791, 20.425], [5.424, 9.628, 21.126], [7.458, 4.212, 17.253], [4.15, 2.485, 22.323], [5.624, 5.948, 20.813], [2.9, 8.692, 16.947], [9.707, 7.663, 19.974], [3.47, 5.096, 18.548], [0.255, 2.34, 18.778], [8.08, 1.91, 17.833], [1.735, 2.55, 15.113], [3.044, 7.511, 22.07], [9.924, 5.658, 18.274], [1.256, 4.161, 20.63], [5.518, 2.415, 20.783], [7.978, 0.748, 21.961], [0.586, 6.157, 20.613], [0.226, 7.755, 16.478], [3.671, 3.571, 13.78], [6.432, 2.388, 16.898], [2.804, 4.164, 21.933], [3.605, 9.466, 22.518], [9.151, 3.675, 20.183], [7.715, 6.801, 16.826], [0.185, 2.359, 20.89], [4.252, 0.383, 18.249], [6.223, 7.896, 21.615], [7.072, 5.736, 22.31], [4.01, 4.068, 20.288], [6.538, 4.134, 20.406], [7.004, 1.552, 15.028], [8.938, 9.269, 21.924], [1.349, 8.106, 21.16], [0.127, 3.885, 14.475], [10.382, 3.663, 16.531], [8.153, 8.05, 13.128], [9.146, 3.731, 18.174], [8.199, 7.37, 21.485], [8.749, 4.424, 14.61], [9.346, 2.418, 22.443], [5.213, 6.048, 18.604], [1.673, 2.494, 22.495], [1.774, 5.919, 22.374], [1.328, 0.502, 20.955], [5.622, 3.924, 15.56], [9.286, 7.584, 17.902], [2.747, 3.64, 17.355], [4.351, 0.853, 13.966], [10.435, 9.598, 20.362], [4.077, 7.538, 20.412], [7.91, 9.078, 18.062], [2.516, 1.35, 13.658], [6.361, 10.305, 22.701], [7.232, 5.304, 15.488], [10.262, 8.06, 13.061], [5.286, 9.318, 18.937], [10.542, 9.521, 18.38], [6.279, 7.757, 18.057], [1.27, 2.237, 17.09], [7.199, 6.645, 14.019], [8.11, 4.062, 21.808], [10.203, 0.682, 16.354], [6.641, 0.687, 20.396], [1.887, 6.139, 18.913], [5.171, 2.189, 18.56], [6.871, 2.5, 22.291], [9.502, 5.794, 21.821], [4.027, 0.689, 20.447], [4.229, 5.776, 22.332], [1.137, 9.593, 16.475], [2.903, 0.884, 22.094], [5.308, 0.525, 16.634], [3.62, 5.592, 12.256], [8.997, 0.286, 18.029], [7.335, 6.907, 19.682], [1.06, 5.942, 16.96], [8.748, 0.613, 14.85], [0.704, 3.042, 10.287], [5.473, 2.534, 14.088], [2.349, 0.588, 17.514], [7.938, 9.346, 14.704], [1.445, 10.295, 14.554], [0.348, 9.922, 12.879], [3.298, 4.344, 15.489], [5.842, 9.873, 14.794], [3.361, 6.061, 16.59], [1.591, 6.784, 13.306], [5.257, 7.971, 16.19], [0.368, 2.336, 12.96]]}, "run_times": ["melt and quench of 2 cells with the learned potential PET-MAD, 64 runs (161 atoms): 2,203 to 5,291 s each on 4 vCPUs (AMD EPYC, Intel Xeon).", "r²SCAN relaxation, 128 runs (161 atoms): 107 to 1,640 s each on 16 vCPUs (AMD EPYC, Intel Xeon).", "HSE06 single point, 4 runs (161 atoms): 355 to 599 s each on 16 vCPUs (AMD EPYC)."]}